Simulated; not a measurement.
{"material": "amorphous SiO₂/largely crystalline HfO₂ with an oxide layer of 75% Ag and 25% Mo", "family": "dipole layers between amorphous silica and largely crystalline hafnia", "design": {"dopant": "Mo", "codopant": "Ag", "share": 75}, "added_cations_1e14_per_cm2": {"Ag": 5.44, "Mo": 1.81}, "method": "Learned potentials made this structure. NEP89 quenched the two films, and PET-MAD relaxed them, and then, with every mass set to 25 u, melted the middle of the stack at 5000 K, held it at 3200 K for 4.5 ps, cooled it to 1400 K in 9 ps and then to 100 K, and relaxed it. r²SCAN at 500 eV (PAW, Γ point, dipole correction) then relaxed it for up to 12 steps, towards 0.12 eV/Å. Atoms tagged 0 stayed where the potentials put them, and those tagged 2 moved as one body. The undoped stacks' and crystalline oxides' values were calculated beforehand in the DFT code, with the same PAW files. A threshold shift is the vacuum step of a blank, which is the same stack with a layer of HfO₂, less this stack's.", "check_against_measurements": "This method missed its check: for six elements, differences between mean shifts were 0.32 V off, where 0.25 was allowed and predicting no change gives 0.44. That supports a large change's direction, and not its size. The other quantities are unchecked. No measured shift was compared for Ag. No measured shift was compared for Mo.", "limits": "There is no silicon channel, gate metal or fixed charge, and the layer was put at the interface by hand. The potentials have no explicit long-range electrostatics. PET-MAD's energies favour large dipoles more than r²SCAN's do, so it probably exaggerates differences between layers. The slab's free faces can set its gap. The melt's height is fixed by an assumed volume for each oxide, which the added thickness mostly repeats.", "note": "This is one small glass. Its step scatters from glass to glass by 0.6 to 1.2 V, depending on the layer, so only the mean of many is a prediction. A state's shares are as the DFT code divides it among the atoms, and another division would give other shares.", "zero_of_the_shifts": "The blank only adds HfO₂ to HfO₂, which should shift nothing, yet its vacuum step lies 0.26 ± 0.05 V from that of the stack with no layer, for an unknown cause. So the zero of these shifts is unsure by about that much, and those from the blank were mostly more negative than the measured ones.", "threshold_shift_of_all_cells_V": {"mean": -0.892, "standard_error": 0.084, "cells": 124, "mean_from_the_stack_with_no_layer": -0.617}, "r2SCAN": {"vacuum_step_hafnia_less_silica_eV": 0.323, "slab_gap_eV": 2.22, "highest_filled_state_shares": {"O": 0.41, "Si": 0.0, "Hf": 0.02, "Ag": 0.57, "Mo": 0.0}, "lowest_empty_state_shares": {"O": 0.39, "Si": 0.01, "Hf": 0.03, "Ag": 0.37, "Mo": 0.19}, "threshold_shift_V": -1.494, "largest_force_left_eV_per_angstrom": 0.094, "dopants": {"Ag": {"effective_coordination_number": 2.79, "oxygen_bond_angstrom": 2.247, "share_of_its_oxygens_on_Si": 0.14, "share_of_its_oxygens_on_Hf": 0.57}, "Mo": {"effective_coordination_number": 3.98, "oxygen_bond_angstrom": 1.771, "share_of_its_oxygens_on_Si": 0.0, "share_of_its_oxygens_on_Hf": 0.5}}, "Si_O_Si_bridges": 48, "oxygens_on_one_Si": 0, "O_O_bonds": 0}, "structure_from_the_learned_potentials": {"cell_angstrom": [10.5, 10.5, 29.0], "elements": "O O O O O Si Si O O O O O O O Si O O Si O O O Si Si Si Si O O Si O O O Si O Si O O O O O O O Si O O O Si O Si O O Si Si O O Si O Si O O Si Si O O O Si O Si O O Si O Si Hf Hf Hf Hf Hf O O O O Hf O O Hf O Hf Hf Hf O O O O Hf O Hf O O O O O O O O O O O O O O O Hf Hf O Hf O Hf O O O Hf O Hf O O O O Hf O Hf O Hf Hf Hf O O O O O O O O O Hf Ag O O O Mo Ag Mo Ag O Ag O Ag O O Ag O O", "tags": "11101111001111100001111010001011000001101101100001000001001011000110000121212121212221212211122211122221221121121221221211112211111121221221221111111111111111111", "positions_angstrom": [[2.883, 8.608, 12.507], [2.338, 7.504, 10.223], [2.154, 4.606, 9.951], [6.349, 4.383, 5.666], [7.069, 8.948, 9.259], [3.107, 7.22, 11.611], [1.844, 4.503, 11.54], [4.7, 7.14, 11.378], [3.03, 7.819, 6.018], [0.044, 4.913, 8.396], [10.363, 0.294, 9.854], [8.014, 3.453, 12.017], [8.58, 9.9, 11.534], [6.109, 5.043, 11.356], [2.397, 10.078, 11.878], [4.617, 9.996, 6.186], [5.6, 1.878, 5.672], [1.66, 4.864, 8.452], [2.139, 3.711, 7.42], [2.389, 5.897, 12.226], [7.374, 7.491, 11.363], [6.516, 3.496, 11.346], [2.455, 8.808, 9.274], [7.954, 4.515, 5.93], [6.121, 6.558, 10.841], [3.749, 8.804, 8.367], [10.024, 2.492, 7.352], [2.183, 3.877, 5.799], [6.522, 2.878, 9.848], [4.959, 3.397, 7.745], [0.806, 10.153, 12.244], [9.518, 3.192, 11.392], [3.728, 3.622, 5.369], [8.817, 10.15, 6.066], [9.662, 0.844, 5.334], [1.021, 2.878, 5.204], [1.15, 9.013, 8.365], [5.38, 2.659, 12.19], [6.26, 6.51, 9.22], [2.187, 6.271, 7.857], [0.242, 4.21, 11.773], [3.896, 2.198, 11.635], [5.723, 0.973, 8.145], [9.511, 8.349, 9.755], [2.6, 10.056, 10.287], [6.803, 7.678, 8.217], [1.872, 5.429, 5.391], [10.202, 9.527, 8.848], [5.679, 7.827, 7.048], [3.353, 0.812, 12.34], [5.149, 3.364, 6.118], [10.038, 2.383, 5.724], [9.385, 9.998, 7.567], [8.171, 4.303, 7.545], [5.798, 0.552, 6.562], [4.075, 2.092, 10.006], [9.48, 3.697, 8.294], [8.848, 3.365, 5.184], [9.868, 1.736, 11.985], [4.233, 8.568, 6.853], [8.102, 8.686, 10.526], [9.281, 3.164, 9.798], [7.244, 10.468, 6.183], [8.555, 5.945, 5.413], [9.135, 7.288, 6.133], [2.77, 3.285, 12.052], [5.292, 2.327, 8.927], [8.223, 7.359, 7.492], [0.26, 7.228, 6.31], [1.817, 6.752, 6.346], [8.934, 8.699, 5.331], [10.0, 0.236, 11.433], [1.01, 1.35, 23.38], [5.074, 4.672, 19.604], [3.605, 3.1, 22.295], [10.485, 8.328, 19.653], [8.853, 6.6, 22.272], [3.956, 3.144, 20.226], [2.488, 4.849, 22.0], [6.928, 5.017, 19.033], [7.733, 4.851, 21.987], [10.458, 4.134, 16.464], [4.976, 3.104, 23.768], [7.418, 10.095, 23.805], [6.27, 1.349, 23.391], [8.621, 1.225, 18.527], [3.606, 6.602, 22.292], [8.057, 3.149, 18.337], [8.851, 10.1, 22.271], [2.162, 3.098, 23.816], [9.304, 5.001, 18.134], [9.946, 5.857, 15.334], [0.885, 10.193, 19.413], [6.27, 4.85, 23.388], [10.22, 3.1, 23.747], [1.014, 4.848, 23.382], [1.236, 3.487, 15.168], [7.405, 6.651, 16.417], [1.287, 6.549, 20.032], [5.015, 1.356, 21.81], [5.015, 8.35, 21.808], [7.419, 6.6, 23.803], [2.16, 6.601, 23.809], [5.019, 9.869, 14.753], [7.734, 8.35, 21.984], [10.262, 1.354, 21.79], [7.128, 10.247, 16.612], [9.128, 3.224, 20.125], [10.263, 8.354, 21.792], [6.008, 2.675, 18.702], [3.647, 10.032, 20.124], [6.272, 8.348, 23.387], [8.047, 6.594, 18.392], [7.418, 3.101, 23.805], [1.014, 8.351, 23.38], [1.343, 8.117, 18.06], [3.603, 10.103, 22.291], [4.974, 10.103, 23.763], [6.074, 10.356, 19.525], [2.159, 10.101, 23.812], [2.453, 9.91, 18.103], [9.165, 6.649, 20.131], [4.574, 1.368, 19.496], [4.114, 5.15, 17.909], [10.221, 6.601, 23.746], [4.974, 6.602, 23.768], [1.26, 3.263, 20.22], [5.01, 8.522, 19.719], [3.829, 8.29, 18.099], [2.594, 6.574, 18.484], [4.084, 6.558, 20.087], [0.169, 4.814, 19.712], [8.851, 3.101, 22.272], [0.291, 1.692, 19.602], [2.487, 1.353, 21.997], [10.262, 4.849, 21.794], [4.443, 0.408, 17.396], [2.489, 8.354, 21.999], [5.013, 4.855, 21.809], [1.724, 10.111, 16.247], [10.218, 10.106, 23.745], [7.734, 1.35, 21.994], [8.988, 9.766, 20.226], [7.833, 9.925, 18.632], [5.198, 3.894, 16.444], [8.485, 3.371, 16.367], [9.153, 8.362, 18.047], [8.8, 8.343, 14.444], [5.599, 0.41, 15.998], [2.85, 9.123, 14.721], [8.42, 6.696, 14.929], [10.398, 9.193, 15.585], [1.328, 5.155, 17.79], [1.512, 1.514, 15.45], [2.603, 1.405, 18.703], [2.672, 3.176, 17.363], [0.071, 2.727, 17.914], [7.559, 5.809, 13.716], [7.414, 3.565, 14.465], [6.712, 7.967, 18.95], [5.766, 2.069, 15.369]]}, "structure_after_r2SCAN": {"cell_angstrom": [10.5, 10.5, 29.0], "elements": "O O O O O Si Si O O O O O O O Si O O Si O O O Si Si Si Si O O Si O O O Si O Si O O O O O O O Si O O O Si O Si O O Si Si O O Si O Si O O Si Si O O O Si O Si O O Si O Si Hf Hf Hf Hf Hf O O O O Hf O O Hf O Hf Hf Hf O O O O Hf O Hf O O O O O O O O O O O O O O O Hf Hf O Hf O Hf O O O Hf O Hf O O O O Hf O Hf O Hf Hf Hf O O O O O O O O O Hf Ag O O O Mo Ag Mo Ag O Ag O Ag O O Ag O O", "tags": "11101111001111100001111010001011000001101101100001000001001011000110000121212121212221212211122211122221221121121221221211112211111121221221221111111111111111111", "positions_angstrom": [[2.883, 8.616, 12.515], [2.337, 7.513, 10.226], [2.161, 4.612, 9.945], [6.349, 4.383, 5.666], [7.075, 8.952, 9.246], [3.105, 7.23, 11.619], [1.846, 4.507, 11.54], [4.697, 7.159, 11.365], [3.03, 7.819, 6.018], [0.044, 4.913, 8.396], [10.362, 0.293, 9.846], [8.019, 3.482, 12.006], [8.583, 9.905, 11.519], [6.104, 5.054, 11.36], [2.405, 10.083, 11.889], [4.617, 9.996, 6.186], [5.6, 1.878, 5.672], [1.66, 4.864, 8.452], [2.139, 3.711, 7.42], [2.393, 5.9, 12.22], [7.373, 7.495, 11.348], [6.521, 3.509, 11.358], [2.455, 8.817, 9.283], [7.954, 4.515, 5.93], [6.117, 6.565, 10.845], [3.749, 8.804, 8.367], [10.024, 2.492, 7.352], [2.183, 3.877, 5.799], [6.517, 2.896, 9.851], [4.959, 3.397, 7.745], [0.812, 10.164, 12.231], [9.512, 3.205, 11.39], [3.728, 3.622, 5.369], [8.817, 10.15, 6.066], [9.662, 0.844, 5.334], [1.021, 2.878, 5.204], [1.15, 9.013, 8.365], [5.384, 2.665, 12.188], [6.255, 6.515, 9.218], [2.187, 6.271, 7.857], [0.244, 4.22, 11.749], [3.905, 2.2, 11.642], [5.723, 0.973, 8.145], [9.51, 8.344, 9.745], [2.605, 10.059, 10.293], [6.803, 7.678, 8.217], [1.872, 5.429, 5.391], [10.202, 9.527, 8.848], [5.679, 7.827, 7.048], [3.372, 0.81, 12.334], [5.149, 3.364, 6.118], [10.038, 2.383, 5.724], [9.385, 9.998, 7.567], [8.171, 4.303, 7.545], [5.798, 0.552, 6.562], [4.08, 2.086, 10.007], [9.48, 3.697, 8.294], [8.848, 3.365, 5.184], [9.86, 1.745, 11.964], [4.233, 8.568, 6.853], [8.104, 8.689, 10.523], [9.281, 3.162, 9.789], [7.244, 10.468, 6.183], [8.555, 5.945, 5.413], [9.135, 7.288, 6.133], [2.772, 3.284, 12.028], [5.294, 2.331, 8.938], [8.223, 7.359, 7.492], [0.26, 7.228, 6.31], [1.817, 6.752, 6.346], [8.934, 8.699, 5.331], [10.003, 0.244, 11.43], [1.185, 1.42, 23.48], [5.227, 4.76, 19.718], [3.779, 3.17, 22.395], [10.642, 8.41, 19.753], [9.028, 6.67, 22.372], [4.145, 3.215, 20.328], [2.663, 4.919, 22.1], [7.081, 5.08, 19.144], [7.908, 4.921, 22.088], [10.587, 4.175, 16.534], [5.15, 3.174, 23.869], [7.592, 10.164, 23.905], [6.444, 1.418, 23.492], [8.766, 1.287, 18.606], [3.78, 6.672, 22.393], [8.191, 3.21, 18.426], [9.026, 10.17, 22.371], [2.336, 3.168, 23.916], [9.451, 5.057, 18.218], [10.081, 5.897, 15.37], [1.042, 10.269, 19.521], [6.445, 4.92, 23.489], [10.394, 3.17, 23.847], [1.189, 4.917, 23.482], [1.215, 3.497, 15.118], [7.574, 6.701, 16.498], [1.445, 6.609, 20.126], [5.189, 1.426, 21.91], [5.19, 8.42, 21.908], [7.593, 6.67, 23.903], [2.335, 6.67, 23.909], [5.093, 9.882, 14.84], [7.909, 8.419, 22.084], [10.436, 1.423, 21.89], [7.252, 10.276, 16.689], [9.288, 3.282, 20.213], [10.437, 8.424, 21.892], [6.156, 2.731, 18.747], [3.819, 10.092, 20.221], [6.446, 8.417, 23.487], [8.201, 6.652, 18.484], [7.593, 3.171, 23.905], [1.188, 8.421, 23.48], [1.493, 8.19, 18.162], [3.778, 10.173, 22.392], [5.149, 10.173, 23.864], [6.231, 10.414, 19.609], [2.334, 10.171, 23.913], [2.628, 9.972, 18.228], [9.321, 6.716, 20.216], [4.75, 1.437, 19.602], [4.261, 5.218, 18.021], [10.395, 6.671, 23.846], [5.149, 6.672, 23.868], [1.414, 3.341, 20.275], [5.174, 8.581, 19.82], [3.986, 8.339, 18.211], [2.74, 6.634, 18.582], [4.238, 6.622, 20.191], [0.308, 4.891, 19.81], [9.026, 3.171, 22.372], [0.417, 1.766, 19.702], [2.661, 1.422, 22.097], [10.437, 4.918, 21.894], [4.593, 0.432, 17.476], [2.664, 8.424, 22.099], [5.187, 4.925, 21.909], [1.908, 10.199, 16.373], [10.393, 10.176, 23.846], [7.908, 1.419, 22.094], [9.138, 9.84, 20.313], [7.986, 9.987, 18.714], [5.264, 3.888, 16.564], [8.596, 3.438, 16.461], [9.319, 8.428, 18.129], [8.979, 8.386, 14.533], [5.72, 0.43, 16.067], [2.886, 9.172, 14.776], [8.56, 6.744, 14.994], [10.504, 9.227, 15.859], [1.466, 5.228, 17.837], [1.643, 1.575, 15.532], [2.795, 1.46, 18.828], [2.782, 3.214, 17.522], [0.226, 2.766, 17.976], [7.675, 5.882, 13.76], [7.429, 3.731, 14.62], [6.873, 8.028, 19.04], [5.885, 2.085, 15.422]]}, "run_times": ["melt and quench of 2 cells with the learned potential PET-MAD, 64 runs (161 atoms): 1,907 to 6,423 s each on 4 vCPUs (AMD EPYC, Intel Xeon).", "r²SCAN relaxation, 124 runs (161 atoms): 119 to 1,151 s each on 16 vCPUs (AMD EPYC, Intel Xeon).", "HSE06 single point, 4 runs (161 atoms): 482 to 932 s each on 16 vCPUs (AMD EPYC, Intel Xeon)."]}